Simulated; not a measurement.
{"film": "amorphous In–Ga–Zn oxide (In:Ga:Zn = 1:2:1)", "defect": "one added H", "method": "Plane-wave PAW DFT in VASP 6.6.1, with the potentials In_d, Ga_d_GW, Zn, O and H, at 450 eV, in a periodic amorphous cell of about 72 metal atoms, made self-consistent at the one k-point (¼, ¼, ¼). Each run begins with a rough one in PBEsol, which in a charged cell gives a BRMIX warning, as it starts from neutral atoms. Every run is a single point at a structure that r²SCAN relaxed in our DFT code, in a cell that a learned potential had quenched. A defect's structure is a minimum from a search about one site. It needn't be the lowest there, nor its charge the stable one. The cell has one defect for about 100 O, and a uniform background cancels any charge. Its O are matched to the perfect film's by the least movement, which also names any vacant site, and a distance from the defect is from the nearest of that site and its H. r²SCAN and LAK are meta-GGAs, and HSE06 is a screened hybrid. A shift is a core electron's binding energy, as XPS sees it, less its element's mean in the perfect cell. An initial-state shift has no hole, and is that of the depth of r²SCAN's 1s level, for the metals too. A shift with the hole comes from the cost in total energy of taking an electron from one atom's O 1s, In 3d, Ga 2p or Zn 2p shell and out of the cell, while the valence electrons relax, without spin, and the atoms and the other core electrons are held. That cost less the 1s level's depth is set against its mean over eight O, or two atoms of that metal, drawn at random from the perfect cell, and the difference is added to the initial-state shift. A defect's cell is aligned with the perfect one on the levels of the half of the atoms that lie furthest from the defect. The atoms described are any hydroxyl's O, the nearest metal to any H on metal and, where electrons are trapped, the nearby metal or pair of metals whose spheres gain most s electrons in r²SCAN. Beside an H, those must also match the metals that hold the electrons in our DFT code. If that leaves no O or no metal, the most changed one is added, which is that within 4 Å whose 1s level the defect moves most, up or down. In, Ga and Zn count as bonded to O within 2.65, 2.35 and 2.5 Å, and to H within 2.45, 2.2 and 2.25, and H to O within 1.3.", "film's_making": "The film is modelled by 8 cubic, periodic and stoichiometric cells of 171 atoms, with no surface and no hydrogen of their own. A learned potential cooled each from a melt, at 10 K/ps from 1,900 to 700 K, at no pressure. r²SCAN relaxed the cells to zero pressure, though a cube keeps a shear stress of about 1 GPa, and aged them: it put a vacancy (neutral, and +2) or a proton at each O, or a hydride beside each metal atom, relaxed, undid that and relaxed again, and kept any form that was over 0.04 eV lower with no O–O or metal–metal bond. A wider search can still find lower ones. A sputtered or ALD film isn't made so, and its structure may differ.", "known_errors": "An initial-state shift can have the wrong sign beside a defect: in our first 450 or so defects, r²SCAN's hole added 0.4 to 1.0 eV at a hydroxyl, and took 0.3 to 1.0 eV from a metal with trapped electrons, 0.2 ± 0.1 from a hydride's metal and 0.1 ± 0.2 from an O beside a vacancy. Beside a charged defect that was alone, with no free carriers, the shifts would be roughly 0.2 eV higher for each positive charge and lower for each negative one, which can be 100% of them, and that isn't added. The few drawn atoms leave the zero of the shifts with a hole unsure by about 0.04 eV, or 8% of a shift of 0.5 eV. In five defects' cells, a cutoff of 600 eV or four k-points moved r²SCAN's shifts by at most 0.01 eV, or 2% of their mean size. Between gases, such shifts were within about 5% of those of PySCF with all electrons, though each metal had only two or three gases. No larger cell was tried, and no second code has repeated a film.", "lab_check": "Against hydroxyls' measured O 1s shifts in eight crystalline hydroxides and oxyhydroxides, r²SCAN's were 14% (0.16 eV) off on average, mostly too small, which passes our bar of 25%. LAK's and HSE06's were 12% off. In amorphous InGaZnO₄, ZnGa₂O₄ and ZnAl₂O₄, seven separations of O 1s from a metal's line, less the same in that metal's own oxide, were 92% (0.23 eV) off in r²SCAN, which misses that bar, though the sources themselves scatter by 0.1 to 0.3 eV. The shifts of metal–metal bonds in GaSe and InSe had the right sign and were 33% too small, but are too few for a test. No shift at a vacancy or a hydride was checked.", "series": "XPS shifts: added H atoms in amorphous In–Ga–Zn oxide (In:Ga:Zn = 1:2:1)", "cell": {"name": "cell 7, site 97", "atoms_with_no_defect": "In18 Ga36 Zn18 O99", "side_Å": 12.81, "film's_density_g/cm³": 5.66}, "charge": "−1", "hydrogen_is": "a hydroxyl", "atoms_within_4_Å_of_the_defect_or_described_below,_by_their_numbers_in_this_cell,_xyz_in_Å": "H 171: 0.00 0.00 0.00; O 81: 0.92 0.19 -0.25; O 145: -1.65 0.66 0.97; Zn 62: -1.48 -1.34 0.96; O 161: -0.69 -1.92 -0.91; Ga 19: 1.15 1.82 0.63; In 13: 0.93 -1.17 -2.25; Zn 68: 2.32 -1.42 0.54; O 72: 0.43 2.90 -0.69; Ga 47: -2.86 1.13 -0.35; O 118: -0.26 0.41 -3.10; O 97: -2.71 -0.22 -1.61; O 110: 0.65 2.03 2.34; Ga 38: 1.21 -1.33 2.62; O 119: -0.61 -1.74 2.62; Zn 61: -0.64 2.27 -2.17; O 99: 1.86 -2.69 -0.97; O 136: 2.79 0.05 -2.07; In 16: -1.50 1.91 2.73; Ga 43: 0.04 -3.64 -0.69; O 104: -2.36 2.58 -1.37; O 115: 2.94 2.31 0.39; O 94: -3.22 -2.25 0.64", "about_this_form": ["Its H is bonded as at charge +1, and metals nearby trap the two further electrons. Except in Ga-rich films with no In, such forms nearly always lie over their site's form at +1 in HSE06, even with the Fermi level at the conduction edge."], "atoms": [{"line": "O 1s of atom 81", "is": "a hydroxyl's O", "neighbours_(and_how_many_O_each_metal_has)": "Ga at 1.87 Å (4 O), Zn at 2.28 Å (3 O), In at 2.41 Å (6 O); H at 0.973 Å", "from_the_defect_Å": 0.97, "in_the_perfect_film": "Ga at 1.87 Å (4 O), Ga at 1.88 Å (4 O), Zn at 1.96 Å (4 O)", "moved_from_there_Å": 1.41, "initial-state_shift_in_r²SCAN_eV": 0.75, "of_which_the_change_from_the_perfect_film_eV": 0.34, "shift_with_the_hole_eV": {"r²SCAN": 1.24, "LAK": 1.35, "HSE06": 1.24}}, {"line": "Ga 2p of atom 38", "is": "a metal with a share of the trapped electrons", "neighbours": "O at 1.86, 1.98 and 1.99 Å; nearest metal Zn at 2.36 Å", "from_the_defect_Å": 3.17, "in_the_perfect_film": "O at 1.81, 1.88, 1.88 and 1.89 Å; nearest metal Ga at 2.98 Å", "moved_from_there_Å": 0.28, "s_electrons_gained_in_r²SCAN": 0.16, "initial-state_shift_in_r²SCAN_eV": -0.19, "of_which_the_change_from_the_perfect_film_eV": -0.37, "shift_with_the_hole_eV": {"r²SCAN": -0.61, "LAK": -0.66, "HSE06": -0.67}}, {"line": "Zn 2p of atom 68", "is": "a metal with a share of the trapped electrons", "neighbours": "O at 1.97, 2.03 and 2.28 Å; nearest metal Ga at 2.36 Å", "from_the_defect_Å": 2.78, "in_the_perfect_film": "O at 1.89, 1.95, 1.96 and 2.11 Å; nearest metal Ga at 2.98 Å", "moved_from_there_Å": 0.61, "s_electrons_gained_in_r²SCAN": 0.08, "initial-state_shift_in_r²SCAN_eV": 0.49, "of_which_the_change_from_the_perfect_film_eV": 0.38, "shift_with_the_hole_eV": {"r²SCAN": -0.04, "LAK": -0.06, "HSE06": -0.1}}], "other_atoms_within_4_Å": {"columns": "the atom (and its neighbours), its distance from the defect in Å, its initial-state shift in r²SCAN, and the change in that from the perfect film, in eV", "rows": ["O 145 (InGaZn) 2.03 -0.11 0.20", "Zn 62 (4 O) 2.21 -0.07 0.39", "O 161 (In2GaZn) 2.23 -0.35 -0.10", "Ga 19 (4 O) 2.24 0.19 -0.02", "In 13 (6 O) 2.70 0.57 -0.12", "O 72 (Ga2Zn) 3.01 0.25 -0.08", "Ga 47 (4 O) 3.09 -0.26 0.06", "O 118 (InGa2Zn) 3.14 0.66 -0.03", "O 97 (InGa2) 3.17 -0.51 0.01", "O 110 (InGaZn) 3.17 -0.06 0.27", "O 119 (InGaZn) 3.20 -0.54 0.06", "Zn 61 (4 O) 3.20 0.19 -0.03", "O 99 (In2GaZn) 3.41 0.12 -0.07", "O 136 (InGa2, was InGa2Zn) 3.48 -0.11 -0.58", "In 16 (6 O) 3.66 0.04 0.16", "Ga 43 (5 O) 3.70 -0.31 0.04", "O 104 (InGaZn) 3.75 0.01 0.03", "O 115 (Ga3Zn) 3.76 0.62 0.04", "O 94 (In2Zn2) 3.98 0.16 0.25"]}, "initial-state_shifts_in_r²SCAN_of_the_cell's_98_O_other_than_a_hydroxyl's": {"mean_change_from_the_perfect_film_of_the_12_within_4_Å_eV": 0.0, "greatest_eV": {"here": 0.81, "at_the_same_sites_in_the_perfect_film": 0.83}, "number_over_+0.8_eV": {"here": 1, "at_the_same_sites_in_the_perfect_film": 3}}, "rough_addition_to_the_shifts_beside_the_defect_if_it_were_alone,_with_no_background_or_free_carriers,_as_a_point_charge_in_the_film's_calculated_static_permittivity_eV": -0.22, "mean_seconds_for_one_hole_on_16_vCPUs,_with_the_last_two_starting_from_r²SCAN's_orbitals": {"the start in PBEsol": 285, "r²SCAN": 466, "LAK": 483, "HSE06": 2982}, "run_times": ["r²SCAN ground state, with core levels and field gradients, in VASP, 2 runs (171 to 172 atoms): 465 to 662 s each on 16 vCPUs (AMD EPYC).", "single points with a core hole in r²SCAN, then LAK, then HSE06, in VASP, 3 runs (172 atoms): 3,554 to 4,797 s each on 16 vCPUs (AMD EPYC, Intel Xeon).", "LAK ground state, with core levels and field gradients, in VASP (172 atoms): 666 s on 16 vCPUs (Intel Xeon).", "HSE06 ground state, with core levels and field gradients, in VASP (172 atoms): 3,431 s on 16 vCPUs (AMD EPYC)."]}